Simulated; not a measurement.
{"formula": "C5H3AgN6", "space_group": "P2_1/c", "property": "spin–orbit splittings at the band edges", "method": {"name": "r²SCAN with spin–orbit coupling", "program": "dft", "known_error": "In our tests on 11 semiconductors with no atom heavier than tellurium, r²SCAN's split-off energies were typically 5% under the measured ones (in Carrier and Wei, arXiv:cond-mat/0403409), while its gaps are usually too narrow, and its spin splittings have had only one test against measurement (Sakano et al., arXiv:1205.3005)."}, "notes": ["The bands, and so the gap, were made self-consistent with spin–orbit coupling, with no atom moved.", "The crystal has an inversion, which with time reversal keeps every level twofold, so no band's spins are split.", "Coordinates of k are in the reciprocal axes of the conventional cell.", "The remaining notes are on the crystal's structure and ground state.", "The gap in r²SCAN+rVV10 is typically 20 to 30% too narrow, by our tests."], "structure": {"cell": {"a": 3.396, "b": 12.534, "c": 14.374, "beta": 90.5}, "sites": [["Ag", "4e", 0.2311, 0.2, 0.2829], ["C", "4e", 0.0883, 0.671, 0.534], ["C", "4e", 0.085, 0.6494, 0.4392], ["C", "4e", 0.1269, 0.1595, 0.4957], ["C", "4e", 0.1374, 0.1821, 0.5907], ["C", "4e", 0.2753, 0.1028, 0.6569], ["N", "4e", 0.0276, 0.2222, 0.1234], ["N", "4e", 0.016, 0.2327, 0.4338], ["N", "4e", 0.3544, 0.1237, 0.7466], ["N", "4e", 0.3507, 0.0012, 0.6362], ["N", "4e", 0.4795, 0.0324, 0.783], ["N", "4e", 0.4754, 0.5406, 0.2163], ["H", "4e", 0.1792, 0.6119, 0.5851], ["H", "4e", 0.1783, 0.5726, 0.4119], ["H", "4e", 0.2163, 0.0822, 0.4697]], "relaxed_in": "r²SCAN+rVV10", "starting_structure": "a measured one from the Crystallography Open Database"}, "values": {"r²SCAN_gap_without_the_coupling_eV": 1.43, "r²SCAN_gap_with_the_coupling_eV": 1.42, "valence_top_at": "Γ", "conduction_bottom_at": "zone-boundary point k = (0.5, 0, 0)", "valence_spin_splitting_meV": 0, "valence_spin_splitting_coefficient_α_eV_Å": 0, "conduction_spin_splitting_meV": 0, "conduction_spin_splitting_coefficient_α_eV_Å": 0}, "ground_state": {"method": "r²SCAN+rVV10", "program": "dft", "energy_above_hull_meV_per_atom": 315, "magnetic_order": "none"}, "notes_on_the_results": {"notes": ["Without the coupling, neither edge is a threefold level that lies clear of the other bands, so no split-off energy is given."]}, "run_times": {"this_property": ["r²SCAN single point, 2 runs (60 atoms): 21 s (20 k-points) and 35 s (64 k-points) on 16 vCPUs (Intel Xeon).", "r²SCAN single point with band energies, 2 runs (60 atoms, 20 k-points): 19 s (bands at 20 k-points) and 48 s (bands at 74 k-points) on 16 vCPUs (Intel Xeon).", "r²SCAN+SOC single point with band energies (60 atoms, 20 k-points, with a search for the band edges over many further k-points): 32 s on 16 vCPUs (Intel Xeon).", "Together these used 41 vCPU-minutes."]}}